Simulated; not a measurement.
{"formula": "CaNi2P4", "space_group": "I4/mmm", "property": "Bader charges", "method": {"name": "r²SCAN, with Bader's analysis of the density", "program": "our DFT code", "known_error": "In our tests on over 100 crystals, our DFT code's and VASP's mean charges of an element differed by 0.01 e in the median, and by about 0.3 e at most, in perchlorates, where our DFT code's match a calculation with all the electrons."}, "notes": ["A Bader charge is not an oxidation state: in a salt it's usually smaller, and in an alloy it also counts how the atoms share the space.", "Our own script averages the atoms' charges, and gives any maximum of the density on a bond between two like atoms of a non-metal or metalloid to those atoms.", "Electrons between the atoms, as in an electride, count as an atom's unless the density has a maximum there."], "caution": "The crystal's structure or ground state is in some doubt; see the notes after the results.", "values": {"mean_charges_e": {"Ca": 1.48, "Ni": 0.03, "P": -0.38}, "mean_basin_volumes_Å3": {"Ca": 14.1, "Ni": 13.2, "P": 18.5}}, "structure": {"cell": {"a": 6.628, "c": 5.207}, "sites": [["Ca", "2a", 0, 0, 0], ["Ni", "4d", 0, 0.5, 0.25], ["P", "8j", 0.2655, 0.5, 0]], "relaxed_in": "r²SCAN", "starting_structure": "a calculated one from the Alexandria database"}, "ground_state": {"method": "r²SCAN", "program": "our DFT code", "energy_above_hull_meV_per_atom": 40, "magnetic_order": "none"}, "notes_on_the_results": {"notes": ["The remaining notes are on the crystal's structure and ground state.", "Another structure of this formula, one built by analogy with a form of SrNi₂P₄, in space group Fddd, lies 10 meV per atom below the crystal."]}, "run_times": {"this_property": ["Our DFT code, r²SCAN single point with Bader charges (7 atoms, 768 k-points): 14 s on 4 vCPUs (AMD EPYC)."]}}